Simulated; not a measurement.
{"formula": "YGe3", "space_group": "Cmcm", "property": "surface energy and work function", "of": {"face": "(0 1 0)", "terminations": ["Y, with Ge at 0.97 Å beneath it as cut", "2 Ge, with 2 Ge at 2.47 Å beneath it as cut"]}, "method": {"name": "r²SCAN on a slab", "program": "dft", "known_error": "In our r²SCAN tests, work functions were 0.2 eV too low on average and up to 0.7 (37 faces of 16 crystals), and five elements' mean surface energies within 21% of measurement; compounds' are untested."}, "notes": ["The surface stress is rough: in our test on one face of a metal, it went from 0.8 to 1.9 N/m with the mesh and the thickness.", "The cut breaks 25.5 Y–Ge (3.01 to 3.02 Å) bonds per nm², for the two new faces together.", "The slab's two sides differ, so its energy and stress are their means, and any pair of numbers is in the order of the terminations.", "The slab is bare and stoichiometric. A learned potential (PET-OMat) chose its cut and starting positions, from which r²SCAN relaxed it, with its middle held. A reconstruction may have been missed, and no other thickness was tried."], "caution": "Some of these results are doubtful; see the notes after them.", "values": {"mean_surface_energy_J_per_m2": 1.18, "work_function_eV": [2.54, 4.68], "mean_tensile_surface_stress_averaged_over_directions_N_per_m": 0.4, "outer_atoms_move_out_from_slab_middle_A": [{"Y": -0.32}, {"Ge": 0.05}]}, "structure": {"cell": {"a": 4.022, "b": 21.1, "c": 3.899}, "sites": [["Y", "4c", 0, 0.0839, 0.25], ["Ge", "4c", 0, 0.4623, 0.25], ["Ge", "4c", 0, 0.6905, 0.25], ["Ge", "4c", 0, 0.8075, 0.25]], "relaxed_in": "r²SCAN", "starting_structure": "a calculated one from the Materials Project", "slab": {"atoms": 16, "thickness_A": 21.1, "surface_cell": {"a": 3.9, "b": 4.02, "gamma": 90.0}}}, "ground_state": {"method": "r²SCAN", "program": "dft", "energy_above_hull_meV_per_atom": 43, "magnetic_order": "none"}, "notes_on_the_results": {"notes": ["The final run, on a finer mesh than the relaxation's, leaves forces of up to 0.12 eV/Å, so the moves are rough."]}, "run_times": {"this_property": ["The learned potential PET-OMat, first guess at the structure, which DFT may not use (8 atoms): 13 s on 4 vCPUs (Intel Xeon).", "The learned potential PET-OMat, screening and relaxations of candidate slabs, 3 runs (at most 112 atoms): from 23 s (1 face) to 3.2 min (14 faces) on 16 vCPUs, summing to 4.3 min.", "r²SCAN relaxation in a fixed cell, 3 runs (cell with vacuum): from 3.2 min (24 atoms, 40 k-points, 6 steps) to 3.8 min (32 atoms, 28 k-points, 5 steps) on 16 vCPUs, summing to 10 min.", "r²SCAN single point, 6 runs: from 14 s (8 atoms, 1,428 k-points) to 77 s (32 atoms, 50 k-points, cell with vacuum) on 16 vCPUs, summing to 3.8 min.", "Together these used 4.9 vCPU-hours.", "These runs were for 3 cuts of its faces together."]}}